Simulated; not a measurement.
{"formula": "Ag2ZnSiO4", "space_group": "I-4", "property": "band gap", "method": {"name": "HSE06, without phonons or spin–orbit coupling, but for the values that name the coupling", "program": "dft", "known_error": "In our tests on 80 compounds of Cu or Ag, HSE06 missed the measured gap by 0.35 eV on average, and was usually too narrow."}, "notes": ["HSE06's band edges were sought on its k-mesh, at points where the ground state's bands lie at or near their edges, and where its own levels pointed to a narrower gap. So a place that symmetry doesn't fix is usually taken from those bands, and is only rough.", "Coordinates of k are in the reciprocal axes of the conventional cell."], "structure": {"cell": {"a": 4.996, "c": 8.273}, "sites": [["Ag", "2a", 0, 0, 0], ["Ag", "2c", 0, 0.5, 0.25], ["Zn", "2b", 0, 0, 0.5], ["Si", "2d", 0, 0.5, 0.75], ["O", "8g", 0.152, 0.2773, 0.6376]], "relaxed_in": "r²SCAN", "starting_structure": "a calculated one from the Alexandria database"}, "values": {"band_gap_eV": 2.1, "gap_type": "indirect", "valence_top_at": "near k = (0.58, 0.09, 0)", "conduction_bottom_at": "Γ", "least_direct_gap_eV": 2.53, "least_direct_gap_at": "Γ", "band_gap_with_spin_orbit_eV": 2.06}, "ground_state": {"method": "r²SCAN", "program": "dft", "energy_above_hull_meV_per_atom": 13, "band_gap_eV": 0.89, "magnetic_order": "none"}, "notes_on_the_results": {"notes": ["The gap with spin–orbit coupling is HSE06's, less the 0.04 eV that the coupling takes from the gap in r²SCAN on this structure."]}, "run_times": {"this_property": ["HSE06 single point with band energies (8 atoms, 6×6×6 k-mesh, bands at 1 k-point): 37 s on 16 vCPUs (AMD EPYC).", "r²SCAN+SOC single point with band energies (8 atoms, 144 k-points, with a search for the band edges over many further k-points): 35 s on 16 vCPUs (AMD EPYC).", "Together these used 19 vCPU-minutes.", "Of these, the runs added for a study of the band edges with spin–orbit coupling (methods run: r²SCAN+SOC) used 9.3 vCPU-minutes.", "A calculation may also rest on runs that weren't added for it."]}}